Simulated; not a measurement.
{"formula": "Ti10AuSn6", "space_group": "P-31m", "property": "Mössbauer parameters", "of": {"nucleus": "119Sn"}, "method": {"name": "r²SCAN", "program": "dft", "known_error": "In our tests its isomer shifts missed 27 measured ones by 0.12 mm/s on average, and its splittings were typically a quarter off, and too large for tin(II)."}, "notes": ["The parameters are for atoms at rest. Velocities are for the γ ray of 23.87 keV. The splitting has the sign of eQVzz, for the excited level's tabulated quadrupole moment Q of −132 mb (Stone, IAEA, INDC(NDS)-0833, 2021).", "The hyperfine field rests on the calculated magnetic order, leaves out its orbital and dipolar parts, and isn't given as a value. At Sb in Pd₂MnSb it was 15% too large (Phys. Rev. C 13, OSTI 7362589).", "The isomer shift is against CaSnO₃ or SnO₂, from the density at the nucleus by a straight line that is fitted to the measured shifts of 27 sites. How well it ranks similar crystals hasn't been tested.", "Spin–orbit coupling is left out, which can move the gradients at and beside Au and Sn. In our tests it moved some heavy elements' by next to nothing, and Bi's in Bi₂Se₃ by over half.", "The gradients are those of the magnetic state, whose order, uneven filling of the orbitals or slight distortion can give a site a gradient or an asymmetry that the structure's symmetry forbids.", "The remaining notes are on the crystal's structure and ground state.", "r²SCAN can give a metal moments that are too large, or that the real one lacks, and can choose the wrong order."], "values": {"sites": {"Sn": {"isomer_shift_mm_per_s": 1.69, "quadrupole_splitting_mm_per_s": -0.85, "Vzz_1e21_V_per_m2": 9.74, "asymmetry": 0.55, "Vzz_axis": "towards a neighbouring Ti", "contact_hyperfine_field_T": null}}}, "structure": {"cell": {"a": 8.156, "c": 5.602}, "sites": [["Ti", "2c", "1/3", "2/3", 0], ["Ti", "2d", "1/3", "2/3", 0.5], ["Ti", "6k", 0.2666, 0, 0.2749], ["Au", "1a", 0, 0, 0], ["Sn", "6k", 0.3851, 0, 0.7593]], "relaxed_in": "r²SCAN", "starting_structure": "a guess, made by putting other elements into another crystal's structure, and relaxing or resizing it with learned potentials"}, "ground_state": {"method": "r²SCAN", "program": "dft", "energy_above_hull_meV_per_atom": 8, "magnetic_order": "ferromagnetic"}, "notes_on_the_results": {"notes": ["At Sn the calculation gives a contact hyperfine field of −16.6 T, counted as positive along the crystal's net spin moment.", "By Löwdin's projections, Sn's valence shell holds 1.40 s and 3.32 p electrons, of which the p orbital along the axis of Vzz holds 1.04 electrons, and the two across it 1.14 each on average. These counts move charge from anions to cations, so they compare only between sites with like neighbours, and to about 0.03 electron. In our tests an imbalance of under 0.2 electron followed the gradient poorly. In a few test crystals an s electron was worth about +3.6 mm/s of shift, and a p electron −0.4."]}, "run_times": {"this_property": ["r²SCAN single point with electric field gradients, 2 runs (17 atoms, spin-polarised): 37 s (324 k-points) and 1.8 min (768 k-points) on 16 vCPUs (AMD EPYC).", "r²SCAN single point (17 atoms, 324 k-points, spin-polarised): 58 s on 16 vCPUs (AMD EPYC).", "Together these used 54 vCPU-minutes."]}}